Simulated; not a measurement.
{"material": "amorphous SiO₂/largely crystalline HfO₂ with an oxide layer of 50% La and 50% Lu", "family": "dipole layers between amorphous silica and largely crystalline hafnia", "design": {"dopant": "La", "codopant": "Lu", "share": 50}, "added_cations_1e14_per_cm2": {"La": 3.63, "Lu": 3.63}, "method": "Learned potentials made this structure. NEP89 quenched the two films, and PET-MAD relaxed them, and then, with every mass set to 25 u, melted the middle of the stack at 5000 K, held it at 3200 K for 4.5 ps, cooled it to 1400 K in 9 ps and then to 100 K, and relaxed it. r²SCAN at 500 eV (PAW, Γ point, dipole correction) then relaxed it for up to 12 steps, towards 0.12 eV/Å. Atoms tagged 0 stayed where the potentials put them, and those tagged 2 moved as one body. The undoped stacks' and crystalline oxides' values were calculated beforehand in the DFT code, with the same PAW files. A threshold shift is the vacuum step of a blank, which is the same stack with a layer of HfO₂, less this stack's.", "check_against_measurements": "This method missed its check: for six elements, differences between mean shifts were 0.32 V off, where 0.25 was allowed and predicting no change gives 0.44. That supports a large change's direction, and not its size. The other quantities are unchecked. No measured shift was compared for Lu.", "limits": "There is no silicon channel, gate metal or fixed charge, and the layer was put at the interface by hand. The potentials have no explicit long-range electrostatics. PET-MAD's energies favour large dipoles more than r²SCAN's do, so it probably exaggerates differences between layers. The slab's free faces can set its gap. The melt's height is fixed by an assumed volume for each oxide, which the added thickness mostly repeats.", "note": "This is one small glass. Its step scatters from glass to glass by 0.6 to 1.2 V, depending on the layer, so only the mean of many is a prediction. A state's shares are as the DFT code divides it among the atoms, and another division would give other shares.", "zero_of_the_shifts": "The blank only adds HfO₂ to HfO₂, which should shift nothing, yet its vacuum step lies 0.26 ± 0.05 V from that of the stack with no layer, for an unknown cause. So the zero of these shifts is unsure by about that much, and those from the blank were mostly more negative than the measured ones.", "threshold_shift_of_all_cells_V": {"mean": -0.413, "standard_error": 0.068, "cells": 128, "mean_from_the_stack_with_no_layer": -0.148}, "r2SCAN": {"vacuum_step_hafnia_less_silica_eV": -2.074, "slab_gap_eV": 4.101, "highest_filled_state_shares": {"Si": 0.02, "O": 0.94, "Hf": 0.0, "Lu": 0.01, "La": 0.03}, "lowest_empty_state_shares": {"Si": 0.0, "O": 0.43, "Hf": 0.53, "Lu": 0.01, "La": 0.02}, "threshold_shift_V": 0.53, "largest_force_left_eV_per_angstrom": 0.287, "dopants": {"La": {"effective_coordination_number": 5.31, "oxygen_bond_angstrom": 2.413, "share_of_its_oxygens_on_Si": 0.52, "share_of_its_oxygens_on_Hf": 0.43}, "Lu": {"effective_coordination_number": 5.29, "oxygen_bond_angstrom": 2.184, "share_of_its_oxygens_on_Si": 0.48, "share_of_its_oxygens_on_Hf": 0.57}}, "Si_O_Si_bridges": 42, "oxygens_on_one_Si": 13, "O_O_bonds": 0}, "structure_from_the_learned_potentials": {"cell_angstrom": [10.5, 10.5, 29.0], "elements": "Si O Si Si Si O O O O Si O O Si O O O O O Si O O Si O O Si Si O Si O Si O O O O Si O O Si O Si O O O Si Si O Si Si Si O Si O O O Si O O O O O O O O Si O O O O O Si O O Hf O Hf O O O O O O Hf O O O Hf Hf O Hf O O Hf Hf Hf O O Hf O Hf O O Hf Hf Hf O Hf O O O Hf O O Hf Hf Hf O O O O O O Hf O O Hf O O O O O O O O O O Hf O O Hf Hf O O O O Lu O O Lu La La La O O O O O O Lu O O O Lu O La", "tags": "00001001110001000001110011011001110110111000011011000011100110111100100022121212221221212222211121112112212222112212212112211122222111111211111111111111111111111111", "positions_angstrom": [[8.664, 9.329, 6.178], [10.185, 8.838, 6.118], [7.684, 6.596, 6.032], [7.259, 2.282, 8.457], [8.586, 2.432, 14.068], [2.057, 10.131, 6.1], [5.978, 1.662, 7.664], [2.235, 4.88, 11.847], [6.916, 9.43, 15.668], [2.743, 2.33, 9.076], [9.453, 3.037, 5.185], [3.985, 9.291, 7.575], [4.941, 5.082, 6.205], [3.301, 7.568, 9.426], [10.035, 4.465, 7.434], [1.264, 8.725, 8.163], [8.048, 9.364, 7.698], [1.68, 3.224, 8.231], [7.469, 8.053, 8.498], [6.526, 1.007, 11.87], [5.032, 9.375, 10.142], [5.178, 1.454, 12.751], [6.226, 5.941, 5.688], [8.746, 0.332, 5.568], [5.219, 4.357, 9.153], [9.817, 6.012, 13.832], [8.416, 2.32, 7.342], [8.03, 1.375, 11.346], [4.09, 3.187, 9.311], [5.539, 1.998, 6.118], [4.389, 0.881, 5.848], [8.21, 6.301, 14.021], [10.402, 8.699, 10.262], [7.883, 1.712, 9.798], [3.386, 0.126, 6.889], [2.169, 1.761, 10.494], [0.385, 4.924, 9.851], [2.026, 5.938, 6.052], [8.983, 0.102, 11.261], [6.592, 0.476, 15.235], [6.708, 3.734, 8.948], [6.88, 1.986, 5.195], [7.811, 8.13, 5.43], [4.512, 8.522, 8.876], [0.859, 4.606, 8.348], [8.598, 2.471, 12.409], [2.436, 0.458, 11.447], [1.22, 8.806, 6.542], [0.902, 5.532, 11.266], [5.19, 5.214, 10.506], [9.922, 4.499, 5.805], [8.8, 5.603, 5.409], [1.813, 5.718, 7.653], [5.887, 7.891, 8.357], [9.056, 8.995, 11.022], [3.029, 7.126, 13.982], [8.021, 0.913, 14.496], [4.932, 5.23, 7.808], [3.539, 5.602, 5.586], [1.479, 7.052, 10.864], [4.003, 0.63, 12.002], [0.9, 5.006, 5.288], [10.182, 5.04, 15.06], [1.513, 8.399, 9.778], [7.839, 8.331, 10.069], [8.456, 8.533, 12.461], [4.967, 3.49, 5.894], [1.839, 7.519, 5.799], [5.117, 2.995, 13.006], [8.409, 1.913, 5.771], [7.998, 6.759, 7.646], [3.024, 1.074, 8.132], [6.273, 5.206, 22.29], [7.384, 3.456, 21.999], [4.866, 10.237, 19.702], [10.106, 10.454, 21.802], [8.804, 8.524, 19.332], [7.715, 1.707, 23.813], [8.956, 2.652, 17.528], [4.906, 1.704, 23.765], [10.105, 3.449, 21.797], [3.608, 10.453, 23.388], [10.154, 5.491, 12.318], [2.136, 10.453, 21.996], [7.386, 10.458, 22.0], [2.087, 8.79, 18.383], [1.021, 1.703, 22.278], [6.394, 3.55, 18.169], [1.023, 8.703, 22.281], [2.464, 8.704, 23.811], [2.464, 1.706, 23.804], [8.86, 3.453, 23.386], [1.023, 5.202, 22.279], [9.77, 3.415, 19.415], [0.727, 1.702, 20.021], [10.228, 9.783, 15.336], [6.274, 8.708, 22.288], [6.362, 1.546, 16.367], [10.036, 6.85, 19.663], [0.748, 5.138, 20.185], [4.857, 10.456, 21.805], [5.232, 6.947, 19.669], [3.739, 6.545, 15.649], [8.86, 10.456, 23.388], [7.717, 5.204, 23.815], [10.013, 0.89, 16.371], [10.158, 1.704, 23.758], [4.907, 5.205, 23.764], [2.135, 6.953, 21.997], [6.27, 1.707, 22.288], [5.54, 5.741, 15.333], [6.213, 5.255, 20.263], [3.609, 6.952, 23.389], [3.606, 3.453, 23.388], [9.785, 10.377, 19.645], [10.103, 6.952, 21.798], [4.907, 8.703, 23.761], [3.692, 8.366, 19.49], [2.464, 5.203, 23.81], [6.148, 10.288, 18.231], [8.641, 1.651, 19.843], [8.863, 6.954, 23.389], [7.717, 8.71, 23.815], [0.632, 10.393, 18.069], [5.059, 3.689, 19.608], [0.048, 7.451, 14.055], [4.856, 6.954, 21.804], [10.158, 5.202, 23.754], [4.856, 3.454, 21.806], [2.136, 3.455, 21.993], [10.159, 8.699, 23.757], [8.511, 7.46, 16.588], [6.202, 7.147, 17.943], [5.772, 1.685, 19.998], [8.967, 5.258, 18.984], [1.936, 1.71, 18.395], [0.772, 8.811, 20.146], [7.385, 6.957, 22.005], [7.198, 1.664, 18.221], [7.457, 8.696, 17.717], [4.044, 5.481, 19.026], [1.009, 7.023, 18.3], [5.427, 0.45, 14.076], [6.146, 8.722, 20.236], [2.107, 5.135, 18.486], [1.584, 0.21, 12.779], [0.772, 3.549, 17.975], [8.688, 8.428, 14.643], [6.299, 5.005, 13.09], [1.721, 9.032, 14.299], [6.03, 8.981, 12.0], [3.285, 3.051, 18.879], [2.575, 5.072, 16.303], [5.271, 7.006, 12.493], [1.446, 1.621, 16.414], [2.905, 8.203, 16.606], [7.686, 3.631, 14.605], [1.031, 3.684, 15.738], [3.186, 0.175, 18.65], [8.637, 0.063, 17.721], [2.302, 9.625, 10.527], [3.62, 6.385, 11.304], [10.045, 2.3, 14.783], [7.58, 5.203, 16.567]]}, "structure_after_r2SCAN": {"cell_angstrom": [10.5, 10.5, 29.0], "elements": "Si O Si Si Si O O O O Si O O Si O O O O O Si O O Si O O Si Si O Si O Si O O O O Si O O Si O Si O O O Si Si O Si Si Si O Si O O O Si O O O O O O O O Si O O O O O Si O O Hf O Hf O O O O O O Hf O O O Hf Hf O Hf O O Hf Hf Hf O O Hf O Hf O O Hf Hf Hf O Hf O O O Hf O O Hf Hf Hf O O O O O O Hf O O Hf O O O O O O O O O O Hf O O Hf Hf O O O O Lu O O Lu La La La O O O O O O Lu O O O Lu O La", "tags": "00001001110001000001110011011001110110111000011011000011100110111100100022121212221221212222211121112112212222112212212112211122222111111211111111111111111111111111", "positions_angstrom": [[8.664, 9.329, 6.178], [10.185, 8.838, 6.118], [7.684, 6.596, 6.032], [7.259, 2.282, 8.457], [8.743, 2.454, 13.759], [2.057, 10.131, 6.1], [5.978, 1.662, 7.664], [2.268, 4.949, 11.942], [7.046, 9.449, 15.379], [2.742, 2.343, 9.046], [9.453, 3.037, 5.185], [3.985, 9.291, 7.575], [4.941, 5.082, 6.205], [3.27, 7.608, 9.437], [10.035, 4.465, 7.434], [1.264, 8.725, 8.163], [8.048, 9.364, 7.698], [1.68, 3.224, 8.231], [7.469, 8.053, 8.498], [6.387, 1.308, 11.584], [5.03, 9.345, 10.17], [5.138, 1.599, 12.627], [6.226, 5.941, 5.688], [8.746, 0.332, 5.568], [5.198, 4.359, 9.163], [10.008, 5.962, 13.813], [8.416, 2.32, 7.342], [7.957, 1.359, 11.19], [4.092, 3.176, 9.304], [5.539, 1.998, 6.118], [4.389, 0.881, 5.848], [8.421, 6.23, 14.102], [10.461, 8.868, 10.272], [8.046, 1.572, 9.633], [3.386, 0.126, 6.889], [2.094, 1.826, 10.439], [0.44, 4.919, 9.862], [2.026, 5.938, 6.052], [8.55, -0.109, 11.378], [6.748, 0.501, 14.966], [6.695, 3.685, 9.061], [6.88, 1.986, 5.195], [7.811, 8.13, 5.43], [4.512, 8.522, 8.876], [0.859, 4.606, 8.348], [8.688, 2.462, 12.118], [2.385, 0.558, 11.404], [1.22, 8.806, 6.542], [0.952, 5.553, 11.258], [5.15, 5.226, 10.507], [9.922, 4.499, 5.805], [8.8, 5.603, 5.409], [1.813, 5.718, 7.653], [5.887, 7.891, 8.357], [9.08, 8.871, 11.013], [3.254, 7.256, 13.538], [8.197, 0.959, 14.274], [4.932, 5.23, 7.808], [3.539, 5.602, 5.586], [1.455, 7.089, 10.866], [3.922, 0.756, 11.983], [0.9, 5.006, 5.288], [10.486, 4.937, 14.953], [1.55, 8.444, 9.777], [7.907, 8.194, 10.045], [8.647, 8.24, 12.42], [4.967, 3.49, 5.894], [1.839, 7.519, 5.799], [5.04, 3.108, 13.025], [8.409, 1.913, 5.771], [7.998, 6.759, 7.646], [3.024, 1.074, 8.132], [6.424, 5.272, 21.789], [7.535, 3.522, 21.499], [4.949, 10.296, 19.234], [10.256, 10.52, 21.301], [8.928, 8.628, 19.084], [7.866, 1.773, 23.313], [9.054, 2.696, 17.116], [5.057, 1.77, 23.265], [10.256, 3.515, 21.297], [3.759, 10.519, 22.888], [10.18, 5.437, 12.271], [2.287, 10.519, 21.496], [7.537, 10.524, 21.5], [2.208, 8.876, 17.932], [1.172, 1.769, 21.778], [6.517, 3.612, 17.769], [1.174, 8.77, 21.781], [2.615, 8.77, 23.311], [2.614, 1.772, 23.304], [9.011, 3.52, 22.886], [1.173, 5.268, 21.779], [9.962, 3.455, 18.945], [0.916, 1.773, 19.554], [10.342, 9.828, 15.038], [6.424, 8.774, 21.787], [6.464, 1.626, 16.025], [10.156, 6.91, 19.13], [0.89, 5.213, 19.667], [5.008, 10.522, 21.305], [5.246, 6.985, 19.183], [3.986, 6.627, 15.214], [9.011, 10.522, 22.888], [7.868, 5.271, 23.315], [10.142, 0.99, 15.978], [10.309, 1.77, 23.258], [5.058, 5.271, 23.264], [2.286, 7.02, 21.497], [6.421, 1.773, 21.788], [5.717, 5.752, 14.934], [6.312, 5.347, 19.761], [3.76, 7.019, 22.889], [3.757, 3.52, 22.888], [9.933, 10.458, 19.195], [10.254, 7.018, 21.297], [5.057, 8.769, 23.261], [3.778, 8.459, 19.084], [2.614, 5.269, 23.31], [6.237, 10.39, 17.805], [8.802, 1.727, 19.444], [9.013, 7.02, 22.889], [7.867, 8.776, 23.315], [0.767, 10.496, 17.61], [5.143, 3.755, 19.149], [0.261, 7.382, 14.011], [5.006, 7.02, 21.304], [10.309, 5.268, 23.254], [5.006, 3.52, 21.306], [2.286, 3.521, 21.493], [10.309, 8.765, 23.257], [8.71, 7.508, 16.572], [6.133, 7.243, 17.425], [5.893, 1.75, 19.567], [9.094, 5.28, 18.552], [2.096, 1.786, 17.874], [0.942, 8.879, 19.658], [7.536, 7.023, 21.504], [7.316, 1.735, 17.853], [7.502, 8.746, 17.554], [4.016, 5.518, 18.704], [1.122, 7.104, 17.784], [5.581, 0.479, 13.814], [6.297, 8.749, 19.688], [2.169, 5.183, 17.86], [1.476, 0.411, 12.701], [0.92, 3.522, 17.468], [8.845, 8.371, 14.583], [6.511, 5.023, 12.797], [1.815, 9.104, 14.022], [6.196, 9.088, 11.975], [3.472, 3.094, 18.284], [2.822, 5.123, 15.752], [5.552, 7.065, 12.337], [1.659, 1.632, 15.889], [3.088, 8.256, 16.184], [7.862, 3.645, 14.307], [1.498, 3.582, 14.92], [3.32, 0.222, 18.154], [8.746, 0.103, 17.352], [2.332, 9.652, 10.583], [3.675, 6.511, 11.384], [10.242, 2.34, 14.353], [7.792, 5.184, 16.292]]}, "run_times": ["melt and quench of 2 cells with the learned potential PET-MAD, 64 runs (164 atoms): 2,017 to 5,329 s each on 4 vCPUs (AMD EPYC, Intel Xeon).", "r²SCAN relaxation, 128 runs (164 atoms): 129 to 757 s each on 16 vCPUs (AMD EPYC, Intel Xeon).", "HSE06 single point, 4 runs (164 atoms): 446 to 732 s each on 16 vCPUs (AMD EPYC, Intel Xeon)."]}